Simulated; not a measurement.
{"formula": "Y8SnBi5", "space_group": "I-4", "property": "magnetic ordering temperature, exchange couplings and magnons", "method": {"name": "r²SCAN linear response, with a classical Monte Carlo", "program": "The DFT code and UppASD 6.0.2"}, "notes": ["The spins are turned slightly, with all the electrons free to relax, and the energy is mapped on E = −Σ J e·e over pairs of unit vectors, so a positive J favours parallel spins.", "The Curie–Weiss temperature is much rougher than an ordering temperature, and can have the wrong sign where couplings compete.", "A coupling's neighbours are the number of such pairs that an atom of its first site has, on average.", "An element's sites are numbered as they come in the structure.", "The values leave out spin–orbit coupling.", "The remaining notes are on the crystal's structure and ground state.", "r²SCAN+rVV10 can give a metal moments that are too large, or that the real one lacks, and can choose the wrong order."], "caution": "Some of these results are doubtful; see the notes after them.", "values": {"curie_temperature_K": 459, "mean_field_temperature_K": 608, "curie_weiss_temperature_K": 608, "model_keeps_the_order": true, "magnon_bandwidth_meV": 799, "mean_spins_with_what_they_induce_μB": {"Y1": 0.65, "Y2": 0.59}, "chief_couplings": [{"pair": "Y1–Y2", "distance_Å": 3.53, "neighbours": 1, "J_meV": 29.6}, {"pair": "Y1–Y2", "distance_Å": 3.6, "neighbours": 1, "J_meV": 33.5}, {"pair": "Y1–Y2", "distance_Å": 3.99, "neighbours": 1, "J_meV": 5.2}, {"pair": "Y1–Y2", "distance_Å": 4.1, "neighbours": 1, "J_meV": 5.6}, {"pair": "Y1–Y2", "distance_Å": 4.4, "neighbours": 1, "J_meV": 8.1}, {"pair": "Y1–Y1", "distance_Å": 3.54, "neighbours": 1, "J_meV": 33.3}, {"pair": "Y1–Y1", "distance_Å": 4.47, "neighbours": 2, "J_meV": 8.7}, {"pair": "Y1–Y1", "distance_Å": 4.55, "neighbours": 2, "J_meV": 7.7}, {"pair": "Y2–Y2", "distance_Å": 3.67, "neighbours": 1, "J_meV": 21.0}]}, "structure": {"cell": {"a": 9.326, "c": 9.38}, "sites": [["Y", "8g", 0.072, 0.1754, 0.2972], ["Y", "8g", 0.0736, 0.3176, 0.9481], ["Sn", "2a", 0, 0, 0], ["Bi", "2c", 0, 0.5, 0.25], ["Bi", "8g", 0.1225, 0.2508, 0.6225]], "relaxed_in": "r²SCAN+rVV10", "starting_structure": "a calculated one from the Alexandria database"}, "ground_state": {"method": "r²SCAN+rVV10", "program": "dft", "energy_above_hull_meV_per_atom": 41, "magnetic_order": "ferromagnetic"}, "notes_on_the_results": {"notes": ["In this calculation it is a metal. The moments on Bi1 (0.11 μB) and Bi2 (0.11 μB) count as induced, and not as spins. Induced moments are by Hirshfeld's partitioning.", "All of one atom's couplings add up to: Y1 +165, Y2 +148 meV. The model fades them out between 12 and 24 Å, and each sum is of the faded ones, though the chief couplings are given whole. Couplings that aren't listed change these sums markedly.", "In the model this order is stable against every small turn, so no spiral, canting or other order lies lower.", "Moments this small change their size as they turn, which the model leaves out, so the temperatures may be wrong by a factor of two or more.", "The magnons are from linear spin-wave theory without anisotropy, and the stiffness D of ħω = Dq² is 1200 meV Å². That is an exchange stiffness A of 5.8 pJ/m. But the long waves depend too much on distant couplings for that to be given as a value. The higher magnons would be broadened by the electrons' spin flips. The model holds these small moments at a fixed size, so its magnons may be far off.", "The response is on a k-mesh of 216 points, with a smearing of 0.1 eV.", "A metal's distant couplings converge slowly. In our test on 142 metals of up to 16 atoms, by the force theorem, a k-mesh 1.5 times as fine, with the couplings faded out by 36 Å, changed the mean-field temperature by a median 1%. It changed those stiffnesses and magnon speeds that we would give as values by a median 3%, and one in ten by over 14%, and it reversed the order's stability against small turns in 9 of the metals."]}, "run_times": {"this_property": ["r²SCAN single point (14 atoms, 32 k-points, spin-polarised, light settings): 42 s on 4 vCPUs (Intel Xeon).", "r²SCAN single point with exchange couplings (14 atoms, 6×6×6 k-mesh, spin-polarised): 24 min on 16 vCPUs (Intel Xeon).", "UppASD, classical Heisenberg Monte Carlo temperature scan with the model's ground state and spin waves (8 spins and 4,496 couplings per cell, supercells of some thousands of spins): 8.1 min on 2 vCPUs (AMD EPYC).", "Together these used 6.7 vCPU-hours."]}}